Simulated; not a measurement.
{"formula": "Ta2Cr4Al3C3", "space_group": "C2/c", "property": "altermagnetism and spin splitting", "method": {"name": "r²SCAN", "program": "dft", "known_error": "Its classing of a given order agreed with a second analysis for all 137 antiferromagnets in our tests, so it is as sure as the calculated order and structure."}, "notes": ["The values leave out spin–orbit coupling.", "The remaining notes are on the crystal's structure and ground state.", "r²SCAN puts the magnetic metals Cr, Fe and Co too low in energy beside many of their compounds, so one that has been made can seem unstable, most of all where that element is among its competing phases.", "r²SCAN can give a metal moments that are too large, or that the real one lacks, and can choose the wrong order."], "structure": {"cell": {"a": 8.835, "b": 5.107, "c": 13.025, "beta": 103.2}, "sites": [["Ta", "8f", 0.046, 0.0832, 0.8893], ["Cr", "8f", 0.1088, 0.414, 0.0782], ["Cr", "8f", 0.2254, 0.417, 0.4218], ["Al", "4e", 0, 0.4455, 0.25], ["Al", "8f", 0.2349, 0.1507, 0.2498], ["C", "4c", 0.25, 0.25, 0], ["C", "8f", 0.0826, 0.2476, 0.5]], "relaxed_in": "r²SCAN", "starting_structure": "a calculated one from the Open Quantum Materials Database"}, "values": {"is_altermagnet": false, "largest_spin_moment_within_a_sphere_μB": 1.15, "best_other_order_less_best_altermagnet_meV_per_magnetic_atom": -39}, "ground_state": {"method": "r²SCAN", "program": "dft", "energy_above_hull_meV_per_atom": 42, "magnetic_order": "antiferromagnetic"}, "notes_on_the_results": {"notes": ["In the calculated order, spins are opposed in all of the Cr1–Cr1 pairs at 2.61 Å and in all of the Cr2–Cr2 pairs at 2.62 Å. An element's sites are numbered as they come in the structure. The real crystal's pattern can be another.", "It isn't an altermagnet, since an inversion takes one spin's atoms to the other's, which makes the two spins' bands the same at every k-point. Of the orders that were searched, the best altermagnet lies 39 meV per Cr higher. That compares the best order of each sort on the structure and k-points of the search's rougher runs, and so leaves out what each gains by relaxing."]}}